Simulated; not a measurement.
{"formula": "LiBa4CuO4(CO3)2", "space_group": "I-42m", "property": "electronic permittivity and Born charges", "method": {"name": "HSE06 perturbation theory, with the ions held, on the structure from r²SCAN", "program": "dft", "known_error": "In our tests of HSE06 on 19 crystals without moments, the electronic permittivity was typically 2% from the measured one, and at worst 35% too low."}, "notes": ["The indices and the reflectance, at normal incidence, hold well below the gap and above the vibrations, and the polarisability is by Clausius and Mossotti's relation. A single permittivity is a mean over directions, and the single index and the reflectance follow from the mean electronic permittivity. The principal indices are listed lowest first, and the birefringence is their spread.", "Tensors have x along a and y in the plane of a and b, and a Born tensor is that of the atom at its site's listed position, with a row for each direction of the field. An element's sites are numbered in the structure's order.", "The structure's stability wasn't tested in HSE06.", "The remaining notes are on the crystal's structure and ground state.", "In our tests on oxides and fluorides of Cu or Ag that is beyond divalent, the gap in r²SCAN was typically 45 to 65% narrower than HSE06's, which may itself be too wide."], "caution": "Some of these results are doubtful; see the notes after them.", "values": {"electronic_permittivity": 3.44, "refractive_index": 1.86, "principal_refractive_indices": [1.803, 1.881, 1.881], "birefringence": 0.077, "reflectance_below_the_gap": 0.09, "electronic_polarisability_Å3_per_formula_unit": 27.1, "electronic_permittivity_tensor": [[3.54, 0, 0], [0, 3.54, 0], [0, 0, 3.25]], "born_charges_e": [{"site": "Li", "mean": 1.55, "tensor": [[1.72, 0, 0], [0, 1.72, 0], [0, 0, 1.22]]}, {"site": "Ba", "mean": 2.69, "tensor": [[3.01, 0.06, 0], [-0.04, 2.25, 0], [0, 0, 2.81]]}, {"site": "Cu", "mean": 1.25, "tensor": [[1.81, 0, 0], [0, 1.81, 0], [0, 0, 0.13]]}, {"site": "C", "mean": 2.3, "tensor": [[1.81, 1.46, 0], [1.46, 1.81, 0], [0, 0, 3.28]]}, {"site": "O1", "mean": -1.78, "tensor": [[-1.35, -0.12, 0], [-0.12, -1.35, 0], [0, 0, -2.63]]}, {"site": "O2", "mean": -1.7, "tensor": [[-1.67, -0.54, -0.51], [-0.54, -1.67, -0.51], [-0.47, -0.47, -1.78]]}, {"site": "O3", "mean": -1.95, "tensor": [[-2.07, -0.29, -0.02], [-0.29, -2.07, -0.02], [0, 0, -1.69]]}]}, "structure": {"cell": {"a": 5.761, "c": 15.256}, "sites": [["Li", "2a", 0, 0, 0], ["Ba", "8h", 0, 0.5, 0.1178], ["Cu", "2b", 0, 0, 0.5], ["C", "4e", 0, 0, 0.2262], ["O", "4e", 0, 0, 0.1409], ["O", "8i", 0.1381, 0.1381, 0.2666], ["O", "8i", 0.2269, 0.2269, 0.5015]], "relaxed_in": "r²SCAN", "starting_structure": "a calculated one from the Materials Project"}, "ground_state": {"method": "r²SCAN", "program": "dft", "energy_above_hull_meV_per_atom": 0, "magnetic_order": "none"}, "notes_on_the_results": {"notes": ["Where the gap without exact exchange is narrow or closed, as it is here, HSE06's electronic permittivity can be far off."]}, "run_times": {"this_property": ["HSE06 single point (18 atoms, 3×3×3 k-mesh): 15 s on 16 vCPUs (AMD EPYC).", "HSE06 DFPT permittivity and Born charges with their ground state (18 atoms, 3×3×3 k-mesh, further k-points of its own for the field's response): 55 s on 16 vCPUs (AMD EPYC).", "Together these used 19 vCPU-minutes."]}}